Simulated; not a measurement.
{"title": "HBr splitting its H–Br bond, from starts over Sr and O, on bare tetragonal SrTiO₃(001), SrO-ended", "sort": "an etchant's dissociation", "process": "chemical etching, by neutral molecules or atoms in a vacuum, with no ions, light or solvent", "equation": "the surface + HBr(g) → Br (on 2 Sr) + H (on 1 O)", "notation": "A star marks an atom that is bound to the rest of the solid, a dot a dangling bond, and (g) one molecule or atom in the gas.", "surface": "bare tetragonal SrTiO₃(001), SrO-ended.", "molecules": ["HBr, hydrogen bromide"], "series": [{"series": "A molecule parts over two of the surface's atoms (the proton's relay: none; the surface: bare tetragonal SrTiO₃(001), SrO-ended; the atoms to which its halves are drawn: Sr and O)", "what_changes": "the etchant", "here": "HBr"}, {"series": "A molecule parts over two of the surface's atoms (the etchant: HBr; the proton's relay: none; the atoms to which its halves are drawn: a cation and O)", "what_changes": "the surface and its site", "here": "bare tetragonal SrTiO₃(001), SrO-ended; Sr and O"}], "method": {"slab": "The slab was cut from the bulk crystal, with 5 planes, of which the lowest 2 are held. Its back is bare and relaxed. For this record DFT relaxed all but the 40 held atoms of the slab's 96 (Sr₂₄Ti₁₆O₅₆), in a periodic cell of 11.00 by 11.00 Å at 90° (1.21 nm²) that is 25 Å high.", "dft": "Plane-wave PAW DFT, with a cutoff of 540 eV (around which the plane waves fade out), a 2×2 mesh of k-points shifted from Γ by 0.5 and 0.5 of a step, Gaussian smearing of 0.01 eV and a dipole correction. Each gas is one molecule in a box, at the same cutoff. Structures were converged on r²SCAN+rVV10's own forces, to 0.03 eV/Å unless a doubt says otherwise, by our optimiser, in which a learned potential only chooses the next point. Each energy is then a single point with a search for lower electronic states, magnetic ones included. The values in HSE06-D3(BJ), rev-vdW-DF2, RPBE and ωB97M-V are such single points on r²SCAN+rVV10's structures, and not those methods' own minima or saddles. RPBE has no dispersion term, so can put a state that dispersion binds, as it does a large adsorbed molecule, far too high.", "search": "Paths were searched with the potential PET-MAD (PET-MAD-S 1.6, learned from r²SCAN without spin), with D3(BJ) added. From 4 choices of reacting atoms it relaxed 80 poses with the bonds half made, tried to climb from 5 of them to saddles, and drove the bonds from 10 other starts, and found 10 paths, repeats included. One of the lowest paths was then tried in DFT. A lower path, or another reaction altogether, may exist. Any barrier between the gas and the path's start wasn't searched for in DFT. Beside those counts, a second search from 25 new starts, with another learned potential, offered DFT two further paths.", "zero_point_terms": "They are harmonic, from the vibrations of 8 atoms at and around the reacting bonds, with all the others held."}, "known_errors": ["This sort of step hasn't been checked against measurements. Where 17 saddles from the same search were set against experiments, mostly for small molecules on silicon and metals, r²SCAN+rVV10's energy from the gas was off by 0.38 eV on average (70% of their mean size), and too low in 16.", "In a random 44 steps with a whole barrier, a harder search from another seed moved that by a mean 0.04 eV (3%), and lowered no highest saddle by over 0.05 eV, but in two it found only a barrier 0.3 or 0.5 eV (5 or 48%) higher. Of eight with a partial or stray path, it lowered one by 1.05 eV (75% of those barriers' mean). Of 11 with no barrier, it gave a saddle in one. ", "Energies are electronic ones, extrapolated to no smearing, with no zero-point, thermal or entropy terms and no spin–orbit coupling. They hold for this slab and coverage, and the slab's size wasn't varied for this case."], "doubts": ["This slab is the plain cut of the crystal's low-temperature form, and leaves out any reconstruction of the real face."], "reacting_bonds": {"mechanism_searched": "The molecule's Br is drawn towards Sr, but may end elsewhere. Its H is drawn towards O, but may end elsewhere.", "site_and_mechanism": "over two bonded atoms", "bonds_to_break": ["Br97–H98"], "pairs_that_the_search_drew_together": ["Sr81–Br97", "O94–H98"]}, "outcome": "No barrier was found along this path. DFT followed it downhill to the reacted state. It starts 0.28 eV below the reactants apart, with the gas's nearest atom 2.6 Å from one of the surface's.", "values": [{"quantity": "barrier from the path's start to its end", "definition": "No saddle was found, in r²SCAN+rVV10. The other methods didn't test that.", "eV": {"r²SCAN+rVV10": 0.0}}, {"quantity": "reaction energy", "definition": "The energy of the path's end less that of the reactants apart. It's negative where the step releases energy. The product is the minimum in which this path ends, and may not be the lowest.", "eV": {"r²SCAN+rVV10": -2.87, "HSE06-D3(BJ)": -3.05, "rev-vdW-DF2": -2.61, "RPBE": -2.41, "ωB97M-V": -2.9}, "agreement": "The slab's 4 methods with dispersion agree on the sign, and span 0.44 eV, or 15% of r²SCAN+rVV10's value. RPBE, without dispersion, has the same sign as r²SCAN+rVV10.", "zero_point_term_to_add_eV": {"r²SCAN+rVV10": 0.16}}], "notes": ["A separate search over sites and conformers found no product of this equation alone that lies more than 0.05 eV below this path's."], "states": {"about": "All of these are r²SCAN+rVV10's, unless a key names another method. An atom's number is its place in the cell, and a bonded neighbour is any atom within about 1.3 times the sum of the covalent radii, which at a saddle can be a mere contact. Energies count from the surface before the step, with any arriving gas far away. Stiff vibrations are the harmonic ones above 1300 cm⁻¹, of the atoms around the reacting bonds alone. A slab's gap and edges are those of the whole thin slab at its k-points, surface states and underside included, so they aren't the material's own. Those points omit Γ, so they can overstate even the slab's gap, and serve only to compare states. Where a molecule has no bound empty level, its LUMO is a state of its box. The dipole is the whole cell's, and is positive where its positive end is on top.", "in_order": [{"state": "the surface before the step", "is": "a minimum", "bonded_neighbours_Å": {"Sr81": "8 O at 2.56 to 2.76", "O94": "Ti62 1.92, Sr88 2.75, Sr82 2.76, Sr81 2.76, Sr86 2.76"}, "bader_charges_e": {"Sr81": 1.61, "O94": -1.39}, "gap_eV": {"r²SCAN+rVV10": 2.74, "HSE06-D3(BJ)": 3.88}, "band_edges_from_the_vacuum_eV": {"r²SCAN+rVV10": {"highest_filled": -4.13, "lowest_empty": -1.4}, "HSE06-D3(BJ)": {"highest_filled": -4.77, "lowest_empty": -0.89}}, "dipole_e_Å": 0.0}, {"state": "the arriving gas", "is": "a molecule of HBr", "lengths_Å": {"Br97–H98": 1.42}, "stiff_vibrations_per_cm": [2637], "bonded_neighbours_Å": {"Br97": "H98 1.42", "H98": "Br97 1.42"}, "bader_charges_e": {"Br97": -0.13, "H98": 0.13}, "homo_lumo_gap_eV": {"r²SCAN+rVV10": 6.8, "HSE06-D3(BJ)": 7.31}}, {"state": "the path's start", "is": "no minimum, but the point from which DFT's free relaxation began, as the potential's search placed it", "energy_eV": -0.28, "lengths_Å": {"Br97–H98": 1.44, "Sr81–Br97": 4.71, "O94–H98": 2.64}}, {"state": "the path's end", "is": "a minimum", "energy_eV": -2.87, "lengths_Å": {"Br97–H98": 2.22, "Sr81–Br97": 3.19, "O94–H98": 0.98}, "stiff_vibrations_per_cm": [3477], "bonded_neighbours_Å": {"Sr81": "O69 2.58, O66 2.61, O74 2.66, O93 2.66, O77 2.76, O91 2.78, O89 2.94, Br97 3.19", "O94": "H98 0.98, Ti62 2.25, Sr88 2.55, Sr82 2.55", "Br97": "Sr81 3.19, Sr86 3.20", "H98": "O94 0.98"}, "bader_charges_e": {"Sr81": 1.62, "O94": -1.39, "Br97": -0.81, "H98": 0.55, "sum over the atoms from the gas": -0.26}, "gap_eV": {"r²SCAN+rVV10": 2.72, "HSE06-D3(BJ)": 3.86}, "dipole_e_Å": -0.85, "other_bonds_since_the_reactants": "Sr86–Br97 formed"}]}, "structures": {"about": "Positions in Å of the reacting groups and the atoms that hold them, with the vacuum along +z. The minima and saddles are r²SCAN+rVV10's. The slab is periodic in its plane, so two bonded atoms may be printed a cell apart.", "the path's start": "Ti62 2.75 8.26 11.93; Sr81 2.75 11.02 13.66; Sr82 2.75 5.50 13.66; Sr86 -0.01 8.26 13.66; Sr88 5.51 8.26 13.66; O94 2.75 8.26 13.90; Br97 2.72 8.97 17.90; H98 2.74 8.61 16.51", "the path's end": "Ti62 2.75 8.25 11.82; Sr81 2.75 11.09 13.77; Sr82 2.78 5.44 13.68; Sr86 -0.11 8.24 13.78; Sr88 5.56 8.21 13.67; O94 3.05 7.96 14.03; Br97 1.44 9.56 16.25; H98 2.63 8.37 14.80"}, "run_times": ["search for the step's paths with the learned potential PET-MAD and D3(BJ) (98 atoms): 358 s on 16 vCPUs (Intel Xeon).", "starts for a second search with the learned potential PET-MAD and D3(BJ) (98 atoms): 201 s on 8 vCPUs (Intel Xeon).", "searches for saddles and their ends with a learned potential, and not DFT (98 atoms): 13 s on one shared H100.", "single points on a second search's paths with the learned potential PET-MAD and D3(BJ) (98 atoms): 55 s on 4 vCPUs (AMD EPYC).", "r²SCAN+rVV10 relaxation, with the learned potential PET-MAD choosing the steps, 2 runs (96 to 98 atoms): 78 to 242 s each on 16 vCPUs (Intel Xeon, Intel Xeon 6975P-C).", "r²SCAN+rVV10 single point, with a search for lower electronic states, 4 runs (96 to 98 atoms): 240 to 418 s each on 16 vCPUs (AMD EPYC, AMD EPYC 9755, Intel Xeon).", "r²SCAN+rVV10 relaxation of a molecule in the DFT code, with the learned potential PET-MAD choosing the steps (2 atoms): 13 s on 8 vCPUs (AMD EPYC).", "r²SCAN+rVV10 single point of a molecule in the DFT code, with a search for lower electronic states (2 atoms): 16 s on 8 vCPUs (AMD EPYC).", "r²SCAN+rVV10 search for saddles and their ends in the DFT code, with the learned potential PET-MAD choosing the steps (98 atoms): 452 s on 16 vCPUs (Intel Xeon).", "search for the lowest product with the learned potential PET-MAD and D3(BJ) (98 atoms): 269 s on 16 vCPUs (AMD EPYC).", "rev-vdW-DF2 single point of a molecule in the DFT code, with a search for lower electronic states (2 atoms): 11 s on 8 vCPUs (AMD EPYC).", "RPBE single point of a molecule in the DFT code, with a search for lower electronic states (2 atoms): 6 s on 8 vCPUs (AMD EPYC).", "HSE06-D3(BJ) single point of a molecule in the DFT code, with a search for lower electronic states (2 atoms): 13 s on 8 vCPUs (AMD EPYC).", "ωB97M-V single point of a molecule in the DFT code, with a search for lower electronic states (2 atoms): 33 s on 8 vCPUs (AMD EPYC).", "rev-vdW-DF2 single point, with a search for lower electronic states, 2 runs (96 to 98 atoms): 92 to 133 s each on 16 vCPUs (AMD EPYC, Intel Xeon).", "RPBE single point, with a search for lower electronic states, 2 runs (96 to 98 atoms): 101 to 293 s each on 16 vCPUs (AMD EPYC, Intel Xeon).", "HSE06-D3(BJ) single point, with a search for lower electronic states, 2 runs (96 to 98 atoms): 1,370 to 1,663 s each on 16 vCPUs (Intel Xeon).", "a run of the DFT code that needed more memory, 2 runs (96 to 98 atoms): 1,732 to 5,111 s each on 16 vCPUs (AMD EPYC, Intel Xeon).", "ωB97M-V single point, with a search for lower electronic states, 2 runs (96 to 98 atoms): 85 to 96 s each on one H100.", "r²SCAN+rVV10 force constants by finite differences in the DFT code, 2 runs (96 to 98 atoms): 764 to 1,365 s each on 16 vCPUs (AMD EPYC, Intel Xeon).", "r²SCAN+rVV10 force constants by finite differences in the DFT code (2 atoms): 20 s on 8 vCPUs (AMD EPYC)."]}